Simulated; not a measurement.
{"material": "Au(001) on PtCoO₂(01−12) (delafossite structure)", "family": "metal films on metallic oxides", "design": {"metal": "Au(001)", "substrate": "PtCoO2(01-12)"}, "interface": "Au(001) on PtCoO₂(01−12) (delafossite structure)", "metal_structure": "fcc", "model": "A clean film on a clean face, at 0 K. It is strained to a common cell with at least six of its atoms to a layer, and never to a smaller one or a multiple of that, even where the two lattices match, so it usually meets the face at many different sites. The work of adhesion is the work to part them, or twice the metal's surface energy if that is less. The contact angle follows from it by the Young–Dupré equation.", "method": "r²SCAN+rVV10 with PAW at 450 eV, in the DFT code. The learned potential PET-MAD searched for the face's reconstruction and the film's placing, and DFT relaxed the lowest that it found, with the ceramic's lower half held and the film's outer layers rigid. There is no dipole correction. Each material's crystal and surface energy, and an insulator's band edges, were calculated once beforehand, and aren't among this design's timed runs.", "check_against_measurements": {"summary": "No measurement of wetting was found for these crystals, so the values are unchecked. On insulating oxides and halides, the same method's changes were 0.73 J/m² off, against 0.84 for predicting none.", "properties": {}}, "known_limit": "There is no Hubbard U, and no spin unless the metal is a magnet, so the oxide's metal ions at the cut face may be poorly described.", "work_of_adhesion_J_per_m2": 1.68, "work_to_part_J_per_m2": 1.68, "work_to_part_before_sides_relax_J_per_m2": 1.87, "work_to_part_by_PET_MAD_J_per_m2": 1.15, "contact_angle_degrees": 78, "metal_surface_energy_J_per_m2": 1.39, "ceramic_surface_energy_mean_of_both_faces_J_per_m2": 1.89, "first_layer_above_highest_ceramic_atom_angstrom": 1.95, "first_layer_to_nearest_ceramic_atom": {"Au–O": {"least_angstrom": 2.3, "mean_angstrom": 2.75}, "Au–Co": {"least_angstrom": 2.58, "mean_angstrom": 3.13}, "Au–Pt": {"least_angstrom": 2.68, "mean_angstrom": 3.2}}, "in_the_top_angstrom_of_a_cell_of_the_bare_face": "1 O, 1 Co and 1 Pt", "area_angstrom2": 86.3, "film_principal_strains": [0.0588, -0.0303], "angle_as_laid_between_film_shortest_in_plane_bond_and_face_shortest_repeat_degrees": 39.3, "k_mesh": [4, 2, 1], "crystals": ["PtCoO₂ is indexed in R-3m, with a = 2.811 Å, c = 17.763 Å, as DFT relaxed it. It started from the Materials Project's entry mp-19210, which PET-MAD relaxed first."], "structure_relaxed_by_PET_MAD": {"cell_angstrom": [[2.811, 6.14, 0.0], [-11.245, 6.14, 0.0], [0.0, 0.0, 27.247]], "elements": ["O", "O", "O", "O", "O", "Co", "Co", "Co", "Co", "Co", "Pt", "Pt", "Pt", "Pt", "Pt", "O", "O", "O", "O", "O", "O", "O", "O", "O", "O", "Co", "Co", "Co", "Co", "Co", "Pt", "Pt", "Pt", "Pt", "Pt", "O", "O", "O", "O", "O", "O", "O", "O", "O", "O", "Co", "Co", "Co", "Co", "Co", "Pt", "Pt", "Pt", "Pt", "Pt", "O", "O", "O", "O", "O", "O", "O", "O", "O", "O", "Co", "Co", "Co", "Co", "Co", "Pt", "Pt", "Pt", "Pt", "Pt", "O", "O", "O", "O", "O", "Au", "Au", "Au", "Au", "Au", "Au", "Au", "Au", "Au", "Au", "Au", "Au", "Au", "Au", "Au", "Au", "Au", "Au", "Au", "Au", "Au", "Au", "Au", "Au", "Au", "Au", "Au", "Au", "Au", "Au", "Au", "Au", "Au", "Au", "Au", "Au", "Au", "Au", "Au", "Au"], "positions_angstrom": [[-8.435, 9.327, 5.5], [-5.624, 9.327, 5.5], [-5.624, 3.188, 5.5], [-0.001, 3.188, 5.5], [-2.812, 3.188, 5.5], [-7.029, 10.397, 6.016], [-7.029, 4.258, 6.016], [-4.218, 4.258, 6.016], [1.405, 4.258, 6.016], [-1.407, 4.258, 6.016], [-8.435, 7.451, 6.072], [-5.624, 7.451, 6.072], [-2.812, 7.451, 6.072], [-0.001, 1.312, 6.072], [-0.001, 7.451, 6.072], [-8.435, 11.619, 6.495], [-8.435, 5.479, 6.495], [-5.623, 5.479, 6.495], [-0.001, 5.479, 6.495], [-2.812, 5.479, 6.495], [-7.028, 9.992, 7.828], [-7.028, 3.852, 7.828], [-4.217, 3.852, 7.828], [1.406, 3.852, 7.828], [-1.406, 3.852, 7.828], [-8.434, 11.143, 8.325], [-8.434, 5.004, 8.325], [-5.623, 5.004, 8.325], [0.0, 5.004, 8.325], [-2.811, 5.004, 8.325], [-7.028, 8.072, 8.358], [-4.217, 8.072, 8.358], [-1.405, 8.072, 8.358], [-9.839, 8.072, 8.358], [-1.405, 1.933, 8.358], [-7.028, 6.148, 8.867], [-4.217, 6.148, 8.867], [-1.406, 6.148, 8.867], [-9.84, 6.148, 8.867], [1.406, 6.148, 8.867], [-8.432, 10.638, 10.154], [-5.618, 10.634, 10.154], [-5.618, 4.499, 10.159], [-0.001, 4.502, 10.155], [-2.811, 4.506, 10.157], [-9.838, 5.632, 10.687], [-7.024, 5.631, 10.697], [-4.217, 5.639, 10.703], [1.404, 5.64, 10.701], [-1.401, 5.642, 10.699], [-8.42, 8.704, 10.66], [-5.622, 8.7, 10.686], [-2.81, 8.707, 10.681], [-0.005, 2.563, 10.653], [-2.815, 2.566, 10.658], [-8.427, 6.772, 11.201], [-5.625, 6.776, 11.247], [-2.806, 6.778, 11.228], [-0.002, 0.635, 11.212], [0.003, 6.785, 11.21], [-7.017, 11.268, 12.508], [-7.04, 5.123, 12.525], [-4.212, 5.131, 12.533], [1.41, 5.137, 12.542], [-1.392, 5.139, 12.533], [-8.44, 6.322, 13.031], [-5.634, 6.263, 13.093], [-2.813, 6.303, 13.057], [0.025, 0.156, 13.059], [0.011, 6.297, 13.091], [-7.036, 9.335, 13.055], [-4.216, 9.319, 13.033], [-4.199, 3.192, 13.018], [1.404, 3.18, 12.935], [-1.381, 3.19, 12.977], [-7.044, 7.408, 13.582], [-4.223, 7.395, 13.557], [-1.403, 7.411, 13.548], [-9.832, 7.43, 13.478], [-1.38, 1.282, 13.532], [2.816, 11.559, 15.52], [0.5, 10.005, 15.434], [-1.683, 8.245, 15.723], [-0.984, 12.455, 15.621], [-3.153, 10.727, 15.267], [-2.752, 15.342, 15.513], [-5.143, 12.806, 15.645], [-7.571, 11.156, 15.368], [-6.779, 15.389, 15.631], [2.164, 7.396, 15.733], [1.946, 5.276, 17.667], [2.464, 9.599, 17.637], [0.24, 7.8, 17.692], [0.875, 12.102, 17.629], [-1.425, 10.338, 17.607], [-3.706, 8.511, 17.607], [-3.065, 12.779, 17.568], [-5.337, 10.931, 17.673], [-4.736, 15.136, 17.578], [-7.058, 13.297, 17.63], [2.798, 11.801, 19.697], [0.549, 9.959, 19.697], [-1.7, 8.118, 19.697], [-1.138, 12.415, 19.697], [-3.387, 10.573, 19.697], [-2.825, 14.871, 19.697], [-5.074, 13.029, 19.697], [-7.323, 11.187, 19.697], [-6.761, 15.485, 19.697], [2.236, 7.504, 19.697], [1.954, 5.355, 21.747], [2.517, 9.652, 21.747], [0.268, 7.811, 21.747], [0.83, 12.108, 21.747], [-1.419, 10.266, 21.747], [-3.668, 8.424, 21.747], [-3.106, 12.722, 21.747], [-5.355, 10.88, 21.747], [-4.793, 15.178, 21.747], [-7.042, 13.336, 21.747]]}, "structure_relaxed_by_DFT": {"cell_angstrom": [[2.811, 6.14, 0.0], [-11.245, 6.14, 0.0], [0.0, 0.0, 27.247]], "elements": ["O", "O", "O", "O", "O", "Co", "Co", "Co", "Co", "Co", "Pt", "Pt", "Pt", "Pt", "Pt", "O", "O", "O", "O", "O", "O", "O", "O", "O", "O", "Co", "Co", "Co", "Co", "Co", "Pt", "Pt", "Pt", "Pt", "Pt", "O", "O", "O", "O", "O", "O", "O", "O", "O", "O", "Co", "Co", "Co", "Co", "Co", "Pt", "Pt", "Pt", "Pt", "Pt", "O", "O", "O", "O", "O", "O", "O", "O", "O", "O", "Co", "Co", "Co", "Co", "Co", "Pt", "Pt", "Pt", "Pt", "Pt", "O", "O", "O", "O", "O", "Au", "Au", "Au", "Au", "Au", "Au", "Au", "Au", "Au", "Au", "Au", "Au", "Au", "Au", "Au", "Au", "Au", "Au", "Au", "Au", "Au", "Au", "Au", "Au", "Au", "Au", "Au", "Au", "Au", "Au", "Au", "Au", "Au", "Au", "Au", "Au", "Au", "Au", "Au", "Au"], "positions_angstrom": [[-8.435, 9.327, 5.5], [-5.624, 9.327, 5.5], [-5.624, 3.188, 5.5], [-0.001, 3.188, 5.5], [-2.812, 3.188, 5.5], [-7.029, 10.397, 6.016], [-7.029, 4.258, 6.016], [-4.218, 4.258, 6.016], [1.405, 4.258, 6.016], [-1.407, 4.258, 6.016], [-8.435, 7.451, 6.072], [-5.624, 7.451, 6.072], [-2.812, 7.451, 6.072], [-0.001, 1.312, 6.072], [-0.001, 7.451, 6.072], [-8.435, 11.619, 6.495], [-8.435, 5.479, 6.495], [-5.623, 5.479, 6.495], [-0.001, 5.479, 6.495], [-2.812, 5.479, 6.495], [-7.028, 9.992, 7.828], [-7.028, 3.852, 7.828], [-4.217, 3.852, 7.828], [1.406, 3.852, 7.828], [-1.406, 3.852, 7.828], [-8.434, 11.143, 8.325], [-8.434, 5.004, 8.325], [-5.623, 5.004, 8.325], [0.0, 5.004, 8.325], [-2.811, 5.004, 8.325], [-7.028, 8.072, 8.358], [-4.217, 8.072, 8.358], [-1.405, 8.072, 8.358], [-9.839, 8.072, 8.358], [-1.405, 1.933, 8.358], [-7.028, 6.148, 8.867], [-4.217, 6.148, 8.867], [-1.406, 6.148, 8.867], [-9.84, 6.148, 8.867], [1.406, 6.148, 8.867], [-8.432, 10.633, 10.16], [-5.62, 10.631, 10.161], [-5.622, 4.497, 10.165], [-0.003, 4.497, 10.159], [-2.814, 4.502, 10.162], [-9.84, 5.636, 10.687], [-7.028, 5.638, 10.697], [-4.219, 5.645, 10.701], [1.403, 5.642, 10.701], [-1.402, 5.646, 10.7], [-8.416, 8.707, 10.675], [-5.622, 8.704, 10.697], [-2.816, 8.713, 10.695], [-0.005, 2.567, 10.668], [-2.82, 2.57, 10.673], [-8.43, 6.782, 11.196], [-5.628, 6.788, 11.233], [-2.81, 6.789, 11.217], [-0.003, 0.644, 11.2], [0.002, 6.792, 11.207], [-7.025, 11.276, 12.493], [-7.044, 5.138, 12.508], [-4.218, 5.152, 12.513], [1.405, 5.149, 12.52], [-1.394, 5.156, 12.514], [-8.45, 6.326, 13.025], [-5.637, 6.283, 13.077], [-2.817, 6.318, 13.044], [0.019, 0.174, 13.034], [0.008, 6.309, 13.078], [-7.045, 9.335, 13.026], [-4.226, 9.329, 12.998], [-4.206, 3.206, 12.984], [1.398, 3.185, 12.924], [-1.383, 3.205, 12.953], [-7.056, 7.416, 13.565], [-4.223, 7.414, 13.539], [-1.411, 7.429, 13.519], [-9.838, 7.438, 13.461], [-1.379, 1.302, 13.509], [2.774, 11.691, 15.547], [0.499, 10.026, 15.4], [-1.667, 8.19, 15.692], [-1.013, 12.445, 15.603], [-3.103, 10.667, 15.208], [-2.76, 15.374, 15.441], [-5.108, 12.732, 15.607], [-7.519, 11.21, 15.359], [-6.791, 15.519, 15.591], [2.172, 7.425, 15.683], [1.964, 5.293, 17.598], [2.459, 9.621, 17.55], [0.246, 7.806, 17.614], [0.852, 12.098, 17.586], [-1.442, 10.309, 17.538], [-3.739, 8.5, 17.506], [-3.071, 12.749, 17.49], [-5.369, 10.907, 17.616], [-4.742, 15.094, 17.469], [-7.045, 13.338, 17.531], [2.788, 11.794, 19.55], [0.539, 9.952, 19.55], [-1.71, 8.11, 19.55], [-1.148, 12.408, 19.55], [-3.397, 10.566, 19.55], [-2.835, 14.864, 19.55], [-5.084, 13.022, 19.55], [-7.333, 11.18, 19.55], [-6.771, 15.478, 19.55], [2.226, 7.496, 19.55], [1.945, 5.348, 21.6], [2.507, 9.645, 21.6], [0.258, 7.804, 21.6], [0.82, 12.101, 21.6], [-1.429, 10.259, 21.6], [-3.678, 8.417, 21.6], [-3.116, 12.715, 21.6], [-5.365, 10.873, 21.6], [-4.803, 15.171, 21.6], [-7.052, 13.329, 21.6]]}, "run_times": ["search of a film's placings with PET-MAD (120 atoms): 66 s on 16 vCPUs (AMD EPYC).", "r²SCAN+rVV10 relaxation of a slab, 5 runs (40 to 120 atoms): 39 to 507 s each on 16 vCPUs (AMD EPYC, Intel Xeon)."]}